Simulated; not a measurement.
{"formula": "Zn2Sn2AsP3", "space_group": "C2", "property": "point defect", "of": {"defect": "Al on Sn's site"}, "method": {"name": "HSE06 supercell at one k-point, with the atoms held where r²SCAN left them after a search in PBEsol, and corrected for its size", "program": "VASP 6.6.1, with our DFT code for the band gap and the permittivities, and pydefect 0.10.1 for the correction"}, "notes": ["Charges from +1 to −1 were calculated, in a supercell of 48 atoms whose images lie 10.7 Å apart. There, at one mean-value k-point, away from Γ, VASP relaxed seven defect structures with PBEsol, and then, with r²SCAN, the best at each charge that the defect held. A relaxation stops, often at its first step in the second functional, once it is predicted to gain under 4 meV more in the first or 8 meV in the second, and that gain is counted. One that runs out of steps may have up to 50 meV left. The size correction (after Kumagai and Oba) uses a static permittivity of 13.2 to 13.7 by axis.", "Only the nearest neighbours are listed, so longer bonds may be left out.", "A shallow level's depth isn't the hybrid's own, since the model takes its mass and permittivity from the study in r²SCAN."], "caution": "Some of these results are doubtful; see the notes after them.", "structure": {"cell": {"a": 12.781, "b": 5.695, "c": 5.71, "beta": 116.55}, "sites": [["Zn", "4c", 0.1293, 0, 0.8695], ["Sn", "4c", 0.1256, 0.512, 0.379], ["As", "2a", 0, 0.229, 0], ["P", "2b", 0, 0.7797, 0.5], ["P", "4c", 0.2501, 0.2582, 0.7693]], "relaxed_in": "r²SCAN", "starting_structure": "a calculated one from the Open Quantum Materials Database"}, "values": {"host_band_gap_eV": 1.39, "stable_charges": [0, -1], "transition_levels": [{"charges": "0/-1", "above_valence_band_eV": 0.02, "below_conduction_band_eV": 1.37, "kind": "shallow acceptor"}]}, "ground_state": {"method": "r²SCAN", "program": "our DFT code", "energy_above_hull_meV_per_atom": 3, "magnetic_order": "none"}, "notes_on_the_results": {"notes": ["VASP then ran HSE06 on two of the defect's structures and on the perfect cell, with the atoms held. Those are the states that were stable in r²SCAN or might become so, and the hybrid hasn't tested any other charge. The valence-band top is the perfect cell's highest level, moved by r²SCAN's step from its k-point to the true top, and the gap of 1.4 eV is HSE06's by our DFT code. These values leave out spin–orbit coupling, which narrows the ground state's gap by 0.04 eV.", "As the Fermi level rises through the gap, the defect's charge goes from 0 to −1. (0/−1) is shallow: no deeper state of its hole was found, and a hydrogen-like model with a calculated band mass of 0.31 free-electron masses binds it by roughly 0.023 eV. No positive state was found to be stable in the gap.", "Counting from the valence-band top, the study from r²SCAN's energies, in the same gap, has (0/−1) shallow, about 0.023 eV from the valence-band top by a hydrogen-like model.", "At a charge of −1, it has 3 P at 2.38 Å and 1 As at 2.46 Å, where Sn had 3 P at 2.53 Å and 1 As at 2.60 Å.", "In HSE06 some of the charge is in a band at a charge of 0, so that state is left out.", "These further numbers aren't settled. A state at a charge of 0 isn't counted, since some of the charge is in a band. If it is counted, then by HSE06's own states, at 0 and −1, (0/−1) lies 0.13 eV above the valence-band top. The energy of so spread a hole depends on the cell. At its one k-point, the perfect crystal's highest filled level lies 0.16 eV below the valence-band top, and the hole gains up to 0.12 eV by exchange with itself.", "The remaining notes are on the crystal's structure and ground state.", "At its size, the gap in r²SCAN is typically 20 to 40% too narrow, by our tests, and can be under half the real one."], "on_the_method": {"known_error": "Only two deep acceptors' levels were checked, which were 0.06 and 0.13 eV deeper than measured."}}, "run_times": {"this_property": ["Our DFT code, r²SCAN single point (8 atoms, 48 k-points): 13 s on 4 vCPUs (Intel Xeon Platinum 8488C).", "Our DFT code, HSE06 single point with band energies (8 atoms, 75 k-points, bands at 3 k-points): 86 s on 16 vCPUs (Intel Xeon).", "Our DFT code, r²SCAN single point with band energies (8 atoms, 5×5×5 k-mesh, bands at 4 k-points): 14 s on 4 vCPUs (Intel Xeon).", "Our DFT code, r²SCAN DFPT Γ-point phonons, permittivity and Born charges with their ground state (8 atoms, 128 k-points, 9×9×9 k-mesh for the density and further k-points of its own for the field's response): 2.2 min on 16 vCPUs (AMD EPYC).", "pydefect, finite-size charge corrections, 7 runs: 2 to 4 s each on 4 vCPUs (AMD EPYC), summing to 17 s.", "Its runs, timed or not, include those on the perfect crystal, and the semilocal search for the defect's structures."]}}